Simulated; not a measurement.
{"formula": "Fe3Co4", "space_group": "R-3m", "property": "relaxed structure and formation energy", "method": {"name": "r²SCAN", "program": "dft", "known_error": "On magnetic metals in our tests, it missed measured formation enthalpies by 0.08 eV per atom and volumes by 2% on average. Its competing phases and elements may have used any of our builds. Put on one zero, their energies agreed within 0.13 meV per atom in nine of ten, but about one magnetic run in fifty ended in another state."}, "notes": ["A learned potential took the relaxation's first steps, and DFT finished it. No distortion of lower symmetry was looked for, except any that an order of spins or orbitals brings, so the crystal may be unstable against one.", "The hull is built from a list of measured and predicted phases of these elements, in the same method. Most of those were relaxed by a learned potential and then loosely by DFT, which in a few left the potential's cell as it was.", "In our tests the cohesive energies of 22 transition metals missed by 0.4 eV per atom on average, and a compound carries its elements' errors in proportion.", "The states at the Fermi level are averaged over about 0.1 eV.", "A label such as Fe1 counts that element's sites, in the structure's order.", "The formation energy is relative to ferromagnetic bcc Fe and ferromagnetic fcc Co (lower in r²SCAN than its usual form).", "r²SCAN puts the magnetic metals Cr, Fe and Co too low in energy beside many of their compounds, so one that has been made can seem unstable, most of all where that element is among its competing phases. In our tests, the formation energies of CoSb, Co₂P, Zr₂Co, HfCo₂, FeGe, FeSi and Cr₃Si lay about 0.1 to 0.2 eV per atom above measured ones, but those of Pt's alloys with Cr or Fe (CrPt₃, FePt, FePt₃ and Fe₃Pt) lay about as far below.", "r²SCAN can give a metal moments that are too large, or that the real one lacks, and can choose the wrong order."], "structure": {"cell": {"a": 3.994, "c": 17.133}, "sites": [["Fe", "3a", 0, 0, 0], ["Fe", "6c", 0, 0, 0.2853], ["Co", "6c", 0, 0, 0.1437], ["Co", "6c", 0, 0, 0.4288]], "relaxed_in": "r²SCAN", "before_relaxation": {"source": "a calculated one from the Alexandria database", "space_group": "R-3m", "cell": {"a": 4.013, "c": 17.101}, "sites": [["Fe", "3a", 0, 0, 0], ["Fe", "6c", 0, 0, 0.2852], ["Co", "6c", 0, 0, 0.1439], ["Co", "6c", 0, 0, 0.4282]]}}, "values": {"formation_energy_eV_per_atom": -0.102, "energy_above_hull_meV_per_atom": 87, "cohesive_energy_eV_per_atom": 4.8, "band_gap_eV": 0.0, "states_at_fermi_level_per_eV_per_atom": 0.65, "unenhanced_sommerfeld_coefficient_mJ_per_K2_per_mol_of_atoms": 1.53, "density_g_per_cm3": 8.49, "volume_Å3_per_atom": 11.27, "magnetic_order": "ferromagnetic", "kind_of_order_is_decided_in_this_method": true, "net_moment_μB_per_formula_unit": 15.83, "dimensions_of_bonding": 3, "is_polar": false, "nearest_neighbours_Å": {"Fe–Co": 2.43, "Co–Co": 2.44, "Fe–Fe": 2.45}, "neighbours": {"Fe1": "6 Fe at 2.45 Å and 8 Co (2 at 2.46 and 6 at 2.83 Å)", "Fe2": "8 Co (5 at 2.43 to 2.46 and 3 at 2.83 Å) and 6 Fe (3 at 2.45 and 3 at 2.83 Å)", "Co1": "5 Fe (1 at 2.43, 1 at 2.46 and 3 at 2.83 Å) and 9 Co (3 at 2.44, 3 at 2.45 and 3 at 2.81 Å)", "Co2": "7 Co (1 at 2.44, 3 at 2.45 and 3 at 2.81 Å) and 7 Fe (3 at 2.44, 1 at 2.46 and 3 at 2.83 Å)"}, "lowest_mixture_of_other_formulas": [{"formula": "Fe2Co3", "space_group": "I4/mmm", "share_of_atoms": 0.714, "formation_energy_eV_per_atom": -0.176, "structure_is_from": "Alexandria"}, {"formula": "FeCo", "space_group": "Pm-3m", "share_of_atoms": 0.286, "formation_energy_eV_per_atom": -0.219, "structure_is_from": "the Materials Project"}], "energy_above_that_mixture_meV_per_atom": 86}, "notes_on_the_results": {"notes": ["The crystal lies 87 meV per atom above another structure of this formula, one from Alexandria in space group I4/mmm. That structure has a formation energy of −0.189 eV per atom and 11.3 Å³ per atom, and is listed with 7 atoms in its primitive cell. On its own mesh of k-points, that structure's gap is zero in r²SCAN."]}, "run_times": {"relaxation_and_ground_state": ["The learned potential PET-OMat, first guess at the structure, which DFT may not use (7 atoms): 13 s on 4 vCPUs (AMD EPYC).", "r²SCAN single point, 16 runs (7 atoms): from 12 s (675 k-points, light settings) to 41 s (675 k-points, spin-polarised, light settings) on 4 vCPUs (Intel Xeon), summing to 5.9 min.", "r²SCAN single point, 26 runs (spin-polarised): from 6 s to 42 s (both of those: 14 atoms, 392 k-points, light settings) on 16 vCPUs, summing to 6.7 min.", "r²SCAN relaxation, 6 runs (spin-polarised): from 11 s (7 atoms, 500 k-points, 6 steps) to 75 s (28 atoms, 120 k-points, 7 steps) on 16 vCPUs, summing to 2.7 min.", "r²SCAN single point with band energies (7 atoms, 1,323 k-points, bands at 266 k-points, spin-polarised): 9 s on 16 vCPUs (AMD EPYC).", "Together these used 3.0 vCPU-hours."]}}